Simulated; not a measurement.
{"formula": "LiMg4Ru2H13", "space_group": "P6_3/mmc", "property": "surface energy and band edges", "of": {"face": "(1 0 -1 1)", "termination": "MgH, with MgH3 at 0.16 Å beneath it as cut"}, "method": {"name": "r²SCAN on a slab, with HSE06 for the band edges that are marked so", "program": "dft", "known_error": "In our tests on ten faces, ionisation energies were on average 0.4 eV off in HSE06 and 0.8 in r²SCAN, and up to 1.1 and 1.7 too low (MgO), and seven faces' affinities 0.3 and 0.4 eV off on average, and up to 0.9 and 1.2; the surface energy is untested."}, "notes": ["The band edges are the crystal's own, and leave out the face's states in the gap.", "The cut breaks 29.8 Mg–H (2.23 to 2.38 Å) and 2.3 Ru–H (1.67 Å) bonds per nm², for the two new faces together.", "The slab is bare and stoichiometric. A learned potential (PET-OMat) chose its cut and starting positions, from which r²SCAN relaxed it, with its middle held. A reconstruction may have been missed.", "The remaining notes are on the crystal's structure and ground state.", "The gap in r²SCAN is typically 20 to 30% too narrow, by our tests."], "caution": "Some of these results are doubtful; see the notes after them.", "structure": {"cell": {"a": 4.673, "c": 18.259}, "sites": [["Li", "2c", "1/3", "2/3", 0.25], ["Mg", "4e", 0, 0, 0.149], ["Mg", "4f", "1/3", "2/3", 0.5526], ["Ru", "4f", "1/3", "2/3", 0.1044], ["H", "2b", 0, 0, 0.25], ["H", "12k", 0.1653, 0.3306, 0.0515], ["H", "12k", 0.5007, 1.0014, 0.6596]], "relaxed_in": "r²SCAN", "starting_structure": "a calculated one from the Materials Cloud three-dimensional crystals database, as copied in the data set Massive Atomic Diversity", "slab": {"atoms": 200, "thickness_A": 19.8, "surface_cell": {"a": 4.67, "b": 18.85, "gamma": 82.9}}}, "values": {"surface_energy_J_per_m2": 0.82, "ionisation_energy_eV": 5.7, "electron_affinity_eV": 2.2, "ionisation_energy_hse06_eV": 6.36, "electron_affinity_hse06_eV": 1.83, "gap_at_face_eV": 2.41, "filled_surface_states_above_valence_top_eV": 0.7, "empty_surface_states_below_conduction_bottom_eV": 0.4, "tensile_surface_stress_averaged_over_directions_N_per_m": 0.1, "outer_atoms_move_out_from_slab_middle_A": {"H": 0.43, "Mg": -0.31}}, "ground_state": {"method": "r²SCAN", "program": "dft", "energy_above_hull_meV_per_atom": 0, "magnetic_order": "none"}, "notes_on_the_results": {"notes": ["Relaxing moves H atoms by up to 1.1 Å, so the values are of a face that has rearranged, and may no longer end as it was cut."]}, "run_times": {"this_property": ["The learned potential PET-OMat, first guess at the structure, which DFT may not use (40 atoms): 8 s on 4 vCPUs (Intel Xeon).", "The learned potential PET-OMat, screening and relaxations of candidate slabs, 4 runs: from 3.9 min (at most 128 atoms, 1 face) to 10 min (at most 200 atoms, 5 faces) on 16 vCPUs (AMD EPYC), summing to 29 min.", "r²SCAN relaxation in a fixed cell, 6 runs (cell with vacuum): from 26 s (120 atoms, 4 k-points, 6 steps) to 1.8 min (200 atoms, 4 k-points, 7 steps) on 16 vCPUs (AMD EPYC), summing to 5.4 min.", "r²SCAN single point, 10 runs: from 11 s (80 atoms, 6 k-points, cell with vacuum) to 80 s (200 atoms, 10 k-points, cell with vacuum) on 16 vCPUs (AMD EPYC), summing to 5.2 min.", "r²SCAN single point, 2 runs (40 atoms): 25 s (60 k-points) and 27 s (70 k-points) on 4 vCPUs (AMD EPYC).", "r²SCAN single point with band energies, 3 runs (cell with vacuum): from 1.7 min (200 atoms, 10 k-points, bands at 13 k-points) to 2.8 min (200 atoms, 10 k-points, bands at 14 k-points) on 16 vCPUs (AMD EPYC), summing to 6.2 min.", "r²SCAN single point with band energies, 2 runs (40 atoms, bands at 1 k-point): 7 s (16 k-points) and 12 s (50 k-points) on 4 vCPUs (AMD EPYC).", "HSE06 single point with band energies (40 atoms, 16 k-points, bands at 1 k-point): 12 s on 16 vCPUs (AMD EPYC).", "HSE06 single point, 3 runs (cell with vacuum): from 59 s (80 atoms, 6 k-points) to 1.8 min (120 atoms, 3 k-points) on 16 vCPUs (AMD EPYC), summing to 3.9 min.", "Together these used 13 vCPU-hours.", "These runs were for 3 cuts of its faces together."]}}